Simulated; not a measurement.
{"formula": "Bi2CuO3(SO4)", "space_group": "C2/c", "property": "band gap and magnetic moments under pressure", "method": {"name": "r²SCAN, from cells of slightly less and more volume with the shape and atoms relaxed, at 0 K", "program": "dft", "known_error": "In our tests of r²SCAN on nine mostly stiff crystals without moments, the gap's dE/d ln V was on average 1.0 eV from the measured one and its dE/dP 7 meV per GPa, though a soft crystal's error per GPa can be many times that, and those tests say nothing of a magnet's slopes."}, "notes": ["The slopes leave out spin–orbit coupling, which can change them.", "The remaining notes are on the crystal's structure and ground state.", "r²SCAN binds monovalent Cu in oxides too weakly against divalent Cu and the metal, by about 0.1 eV for each Cu atom in our test against measurement. So it makes Cu₂O unstable against CuO and Cu, though the real one is stable.", "r²SCAN can choose the wrong magnetic order, or give one to a crystal that really has none."], "caution": "Some of these results are doubtful; see the notes after them.", "values": {"gap_slope_with_pressure_meV_per_GPa": 14.2, "gap_slope_with_log_volume_eV": -0.83, "least_direct_gap_slope_with_log_volume_eV": null, "log_moment_slope_with_log_volume": 0.06, "hydrostatic_bulk_modulus_GPa": 58.5}, "structure": {"cell": {"a": 20.158, "b": 5.387, "c": 14.249, "beta": 129.02}, "sites": [["Bi", "8f", 0.0857, 0.0423, 0.2384], ["Bi", "8f", 0.2284, 0.0008, 0.0696], ["Cu", "8f", 0.084, 0.459, 0.854], ["S", "8f", 0.1367, 0.4487, 0.6066], ["O", "4e", 0, 0.2859, 0.25], ["O", "4e", 0, 0.8, 0.25], ["O", "8f", 0.0956, 0.2101, 0.5457], ["O", "8f", 0.0994, 0.3448, 0.0186], ["O", "8f", 0.125, 0.4988, 0.6985], ["O", "8f", 0.1672, 0.2773, 0.408], ["O", "8f", 0.1705, 0.2102, 0.8976], ["O", "8f", 0.2301, 0.43, 0.6693]], "relaxed_in": "r²SCAN", "starting_structure": "a calculated one from the Open Quantum Materials Database"}, "ground_state": {"method": "r²SCAN", "program": "dft", "energy_above_hull_meV_per_atom": 2, "band_gap_eV": 1.69, "band_gap_with_spin_orbit_eV": 1.62, "magnetic_order": "antiferromagnetic"}, "notes_on_the_results": {"notes": ["With 2% less and more volume (steps of 0.02 in ln V), and the shape and atoms relaxed, in the same magnetic order, the pressure changes by +1.23 and −1.11 GPa, which is a bulk modulus of 58.5 GPa. Each 1% of volume changes a by 0.23%, b by 0.22% and c by 0.45%, and the angles too.", "The r²SCAN gap changes by +13 meV when squeezed and by −20 meV when stretched, so dE/d ln V is −0.83 eV and dE/dP is 14.2 meV per GPa.", "The least direct gap changes by +10 meV when squeezed and by −23 meV when stretched. Those make no single slope. The squeezed side alone gives a dE/d ln V of −0.49 eV and the stretched side −1.14, and neither counts as a result.", "The integral of the spin density's size, which is 0.09 μB per atom, changes by −0.11% when squeezed and by +0.12% when stretched, so d ln m/d ln V is 0.06.", "A slope of under 1 eV in the volume is within the method's error, so even its sign is unsure.", "The remaining notes are on the crystal's structure and ground state.", "Without a U, the gap in r²SCAN of a compound with moments on an open d shell can be several times too narrow."]}, "run_times": {"this_property": ["r²SCAN relaxation in a fixed cell, 9 runs (88 atoms, 36 k-points, spin-polarised): from 3.7 min (1 step) to 24 min (7 steps) on 16 vCPUs, summing to 1.9 h.", "r²SCAN single point with band energies, 3 runs (88 atoms, 36 k-points, bands at 42 k-points, spin-polarised): 2.3 to 4.7 min each on 16 vCPUs, summing to 10 min.", "Together these used 34 vCPU-hours."]}}